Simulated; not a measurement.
{"material": "Li(110) on CaO(001) (rock salt structure)", "family": "metal films on oxides and halides", "design": {"metal": "Li(110)", "substrate": "CaO(001)"}, "interface": "Li(110) on CaO(001) (rock salt structure)", "metal_structure": "bcc", "model": "A clean film on a clean face, at 0 K. It is strained to a common cell with at least six of its atoms to a layer, and never to a smaller one or a multiple of that, even where the two lattices match, so it usually meets the face at many different sites. The work of adhesion is the work to part them, or twice the metal's surface energy if that is less. The contact angle follows from it by the Young–Dupré equation.", "method": "r²SCAN+rVV10 with PAW at 450 eV, in the DFT code. The learned potential PET-MAD searched for the face's reconstruction and the film's placing, and DFT relaxed the lowest that it found, with the ceramic's lower half held and the film's outer layers rigid. There is no dipole correction. Each material's crystal and surface energy, and an insulator's band edges, were calculated once beforehand, and aren't among this design's timed runs.", "check_against_measurements": {"summary": "The work of adhesion was compared with published wetting, mostly read at second hand (Harding 1970, Ogino 1973, Li 1992, Gladkikh 2015, and others). Nearly all is of liquid drops, whose works were divided by 0.78, the median ratio of the liquids' measured tensions to the calculated surface energies. On 46 pairs, changes were 0.73 J/m² off, against 0.84 for predicting none, but changes of substrate alone were no better than predicting none, and Fe, Co and Ni on silica came out about 1 J/m² too low. So the least change is supported only for a change of metal. A single contact angle, fitted to all pairs, does better, at 0.60. Pairs that reacted in the laboratory were left out, though some are allowed here, such as Ti on MgO. The angle was not scored, and the height and the barrier are unchecked. Three pairs that were found later, on Y₂O₃ and BaTiO₃, were missed by 0.4 to 0.6 J/m², and leave those figures nearly as they are. Only 16 of the listed crystals were compared, so the rest are unchecked, as are films of Sb, Bi and compounds.", "properties": {"work of adhesion": {"bar": "missed, with an error in a change of 0.73 J/m² where at most 0.45 was allowed, and 73% of signs right where 80% were needed", "least_change_taken_as_resolved": "0.8 J/m²"}}, "failed": {"a work of adhesion's change between two substrates": "an error in a change of 0.68 J/m², against a bar of 0.45 and 0.60 for predicting no change"}}, "caution": "Some of these results are doubtful; see the notes after them.", "work_of_adhesion_J_per_m2": 0.64, "work_to_part_J_per_m2": 0.64, "work_to_part_before_sides_relax_J_per_m2": 0.95, "work_to_part_by_PET_MAD_J_per_m2": 0.43, "given_back_as_sides_relax_J_per_m2": {"film": 0.22, "ceramic": 0.09}, "contact_angle_degrees": 80, "metal_surface_energy_J_per_m2": 0.55, "ceramic_surface_energy_mean_of_both_faces_J_per_m2": 0.93, "first_layer_above_highest_ceramic_atom_angstrom": 2.55, "first_layer_to_nearest_ceramic_atom": {"Li–Ca": {"least_angstrom": 3.03, "mean_angstrom": 3.26, "film_atoms": 12, "film_atoms_near_the_least": 6, "near_means_within_angstrom": 0.35}, "Li–O": {"least_angstrom": 1.93, "mean_angstrom": 2.88, "film_atoms": 12, "film_atoms_near_the_least": 6, "near_means_within_angstrom": 0.35}}, "in_the_top_angstrom_of_a_cell_of_the_bare_face": "1 Ca and 1 O", "area_angstrom2": 102.8, "film_principal_strains": [0.009, -0.005], "angle_as_laid_between_film_shortest_in_plane_bond_and_face_shortest_repeat_degrees": 21.8, "k_mesh": [4, 2, 1], "electron_barrier_with_HSE06_edges_eV": 1.46, "ceramic_HSE06_gap_on_its_mesh_eV": 5.31, "barrier_range_over_the_middle_atoms_eV": 0.48, "barrier_definition": "The bulk's HSE06 conduction edge, lined up on the electrostatic potential at the slab's middle atoms, less the slab's r²SCAN+rVV10 Fermi level. The range is the span of those atoms' line-ups. That span is between single sites of a thin, relaxed slab, and isn't the mean's error. In 173 test designs the innermost atoms alone moved the mean by at most about 0.25 eV.", "bulk_HSE06_and_r2SCAN_edges_seconds_on_16_CPUs": 8, "structure_relaxed_by_PET_MAD": {"cell_angstrom": [[3.38, 6.76, 0.0], [-13.519, 3.38, 0.0], [0.0, 0.0, 28.212]], "elements": ["Ca", "Ca", "Ca", "Ca", "Ca", "Ca", "Ca", "Ca", "Ca", "O", "O", "O", "O", "O", "O", "O", "O", "O", "Ca", "Ca", "Ca", "Ca", "Ca", "Ca", "Ca", "Ca", "Ca", "O", "O", "O", "O", "O", "O", "O", "O", "O", "Ca", "Ca", "Ca", "Ca", "Ca", "Ca", "Ca", "Ca", "Ca", "O", "O", "O", "O", "O", "O", "O", "O", "O", "Ca", "Ca", "Ca", "Ca", "Ca", "Ca", "Ca", "Ca", "Ca", "O", "O", "O", "O", "O", "O", "O", "O", "O", "Li", "Li", "Li", "Li", "Li", "Li", "Li", "Li", "Li", "Li", "Li", "Li", "Li", "Li", "Li", "Li", "Li", "Li", "Li", "Li", "Li", "Li", "Li", "Li", "Li", "Li", "Li", "Li", "Li", "Li", "Li", "Li", "Li", "Li", "Li", "Li", "Li", "Li", "Li", "Li", "Li", "Li", "Li", "Li", "Li", "Li", "Li", "Li"], "positions_angstrom": [[-8.45, 5.069, 5.5], [-8.45, 8.449, 5.5], [-5.07, 5.069, 5.5], [-5.07, 8.449, 5.5], [-1.69, 5.069, 5.5], [-5.07, 1.689, 5.5], [-11.829, 5.069, 5.5], [1.69, 5.069, 5.5], [-1.69, 1.689, 5.5], [-10.139, 6.759, 5.522], [-10.139, 10.139, 5.522], [-6.76, 6.759, 5.522], [-10.139, 3.379, 5.522], [-3.38, 6.759, 5.522], [-6.76, 3.379, 5.522], [0.0, 3.379, 5.522], [0.0, 6.759, 5.522], [-3.38, 3.379, 5.522], [-10.139, 3.38, 7.859], [-10.139, 6.76, 7.859], [-6.76, 3.38, 7.859], [-6.76, 6.76, 7.859], [-3.38, 3.38, 7.859], [-3.38, 6.76, 7.859], [0.0, 0.0, 7.859], [0.0, 3.38, 7.859], [0.0, 6.76, 7.859], [-8.45, 5.07, 7.859], [-8.45, 8.45, 7.859], [-5.07, 5.07, 7.859], [-5.07, 8.45, 7.859], [-1.69, 5.07, 7.859], [-5.07, 1.69, 7.859], [-11.829, 5.07, 7.859], [1.69, 5.07, 7.859], [-1.69, 1.69, 7.859], [-8.45, 5.072, 10.226], [-8.438, 8.448, 10.225], [-5.084, 5.082, 10.254], [-5.083, 8.454, 10.223], [-1.693, 5.081, 10.268], [-5.076, 1.698, 10.265], [-11.816, 5.061, 10.255], [1.697, 5.068, 10.264], [-1.687, 1.684, 10.27], [-10.176, 6.765, 10.294], [3.359, 6.778, 10.324], [-6.742, 6.745, 10.276], [-10.158, 3.399, 10.275], [-3.361, 6.746, 10.323], [-6.726, 3.38, 10.293], [-0.008, 3.382, 10.334], [-0.003, 6.763, 10.35], [-3.375, 3.387, 10.338], [-10.102, 3.349, 12.661], [-10.055, 6.751, 12.645], [-6.844, 3.395, 12.643], [-6.796, 6.796, 12.665], [-3.389, 3.406, 12.649], [-3.436, 6.827, 12.67], [-13.463, 3.319, 12.675], [0.017, 3.366, 12.644], [-0.0, 6.768, 12.706], [-8.448, 5.072, 12.525], [-8.434, 8.449, 12.514], [-5.093, 5.083, 12.822], [-5.084, 8.456, 12.509], [-1.714, 5.07, 12.79], [-5.066, 1.73, 12.764], [-11.805, 5.065, 12.812], [1.681, 5.04, 12.758], [-1.664, 1.706, 12.777], [-11.914, 8.302, 14.694], [-11.679, 11.838, 14.718], [-13.453, 10.212, 16.213], [-15.347, 8.492, 14.738], [-15.154, 11.998, 14.694], [-17.452, 10.925, 15.986], [-18.756, 8.476, 14.759], [-18.096, 13.915, 15.833], [-20.347, 11.901, 15.856], [-22.519, 9.853, 15.854], [-21.809, 15.181, 14.75], [-9.726, 9.456, 16.029], [-11.013, 7.113, 17.623], [-9.687, 11.778, 17.596], [-11.726, 9.842, 18.08], [-14.07, 7.753, 17.54], [-12.984, 12.703, 17.541], [-15.359, 10.516, 17.989], [-17.475, 8.644, 17.657], [-16.062, 13.239, 17.585], [-18.654, 11.753, 18.168], [-20.478, 9.37, 17.724], [-20.162, 14.375, 17.71], [-21.978, 12.0, 18.182], [-12.431, 7.335, 20.256], [-11.304, 12.123, 20.256], [-13.558, 10.152, 20.256], [-15.811, 8.18, 20.256], [-14.684, 12.968, 20.256], [-16.937, 10.997, 20.256], [-19.191, 9.025, 20.256], [-18.064, 13.813, 20.256], [-20.317, 11.842, 20.256], [-22.57, 9.87, 20.256], [-21.444, 14.658, 20.256], [-10.178, 9.307, 20.256], [-10.741, 6.913, 22.712], [-9.614, 11.701, 22.712], [-11.868, 9.729, 22.712], [-14.121, 7.758, 22.712], [-12.994, 12.546, 22.712], [-15.247, 10.574, 22.712], [-17.501, 8.603, 22.712], [-16.374, 13.391, 22.712], [-18.627, 11.419, 22.712], [-20.88, 9.448, 22.712], [-19.754, 14.236, 22.712], [-22.007, 12.264, 22.712]]}, "structure_relaxed_by_DFT": {"cell_angstrom": [[3.38, 6.76, 0.0], [-13.519, 3.38, 0.0], [0.0, 0.0, 28.212]], "elements": ["Ca", "Ca", "Ca", "Ca", "Ca", "Ca", "Ca", "Ca", "Ca", "O", "O", "O", "O", "O", "O", "O", "O", "O", "Ca", "Ca", "Ca", "Ca", "Ca", "Ca", "Ca", "Ca", "Ca", "O", "O", "O", "O", "O", "O", "O", "O", "O", "Ca", "Ca", "Ca", "Ca", "Ca", "Ca", "Ca", "Ca", "Ca", "O", "O", "O", "O", "O", "O", "O", "O", "O", "Ca", "Ca", "Ca", "Ca", "Ca", "Ca", "Ca", "Ca", "Ca", "O", "O", "O", "O", "O", "O", "O", "O", "O", "Li", "Li", "Li", "Li", "Li", "Li", "Li", "Li", "Li", "Li", "Li", "Li", "Li", "Li", "Li", "Li", "Li", "Li", "Li", "Li", "Li", "Li", "Li", "Li", "Li", "Li", "Li", "Li", "Li", "Li", "Li", "Li", "Li", "Li", "Li", "Li", "Li", "Li", "Li", "Li", "Li", "Li", "Li", "Li", "Li", "Li", "Li", "Li"], "positions_angstrom": [[-8.45, 5.069, 5.5], [-8.45, 8.449, 5.5], [-5.07, 5.069, 5.5], [-5.07, 8.449, 5.5], [-1.69, 5.069, 5.5], [-5.07, 1.689, 5.5], [-11.829, 5.069, 5.5], [1.69, 5.069, 5.5], [-1.69, 1.689, 5.5], [-10.139, 6.759, 5.522], [-10.139, 10.139, 5.522], [-6.76, 6.759, 5.522], [-10.139, 3.379, 5.522], [-3.38, 6.759, 5.522], [-6.76, 3.379, 5.522], [0.0, 3.379, 5.522], [0.0, 6.759, 5.522], [-3.38, 3.379, 5.522], [-10.139, 3.38, 7.859], [-10.139, 6.76, 7.859], [-6.76, 3.38, 7.859], [-6.76, 6.76, 7.859], [-3.38, 3.38, 7.859], [-3.38, 6.76, 7.859], [0.0, 0.0, 7.859], [0.0, 3.38, 7.859], [0.0, 6.76, 7.859], [-8.45, 5.07, 7.859], [-8.45, 8.45, 7.859], [-5.07, 5.07, 7.859], [-5.07, 8.45, 7.859], [-1.69, 5.07, 7.859], [-5.07, 1.69, 7.859], [-11.829, 5.07, 7.859], [1.69, 5.07, 7.859], [-1.69, 1.69, 7.859], [-8.446, 5.068, 10.225], [-8.432, 8.444, 10.223], [-5.085, 5.077, 10.266], [-5.083, 8.449, 10.222], [-1.693, 5.074, 10.27], [-5.078, 1.692, 10.266], [-11.811, 5.058, 10.266], [1.704, 5.063, 10.268], [-1.682, 1.68, 10.272], [-10.163, 6.759, 10.264], [3.368, 6.771, 10.291], [-6.743, 6.741, 10.246], [-10.15, 3.393, 10.245], [-3.362, 6.743, 10.289], [-6.73, 3.374, 10.263], [-0.002, 3.378, 10.302], [0.002, 6.757, 10.309], [-3.375, 3.378, 10.303], [-10.1, 3.346, 12.648], [-10.045, 6.741, 12.632], [-6.844, 3.385, 12.63], [-6.79, 6.785, 12.662], [-3.391, 3.39, 12.632], [-3.436, 6.811, 12.651], [-13.451, 3.315, 12.662], [0.016, 3.361, 12.629], [0.004, 6.756, 12.666], [-8.444, 5.062, 12.497], [-8.424, 8.444, 12.483], [-5.081, 5.064, 12.752], [-5.082, 8.443, 12.483], [-1.706, 5.056, 12.723], [-5.069, 1.711, 12.707], [-11.81, 5.066, 12.746], [1.694, 5.037, 12.702], [-1.67, 1.7, 12.716], [-11.868, 8.314, 14.63], [-11.719, 11.834, 14.666], [-13.477, 10.132, 16.151], [-15.321, 8.454, 14.684], [-15.168, 11.936, 14.648], [-17.466, 10.915, 15.954], [-18.688, 8.409, 14.709], [-18.133, 13.954, 15.775], [-20.374, 11.925, 15.798], [-22.531, 9.884, 15.851], [-21.853, 15.229, 14.706], [-9.777, 9.503, 16.033], [-11.092, 7.145, 17.533], [-9.717, 11.79, 17.581], [-11.771, 9.865, 18.094], [-14.118, 7.745, 17.524], [-13.008, 12.639, 17.434], [-15.338, 10.553, 17.988], [-17.376, 8.619, 17.588], [-16.052, 13.267, 17.494], [-18.632, 11.839, 18.139], [-20.381, 9.41, 17.644], [-20.22, 14.379, 17.657], [-22.002, 11.95, 18.159], [-12.431, 7.337, 20.227], [-11.304, 12.125, 20.227], [-13.558, 10.154, 20.227], [-15.811, 8.182, 20.227], [-14.684, 12.97, 20.227], [-16.938, 10.998, 20.227], [-19.191, 9.027, 20.227], [-18.064, 13.815, 20.227], [-20.317, 11.843, 20.227], [-22.57, 9.872, 20.227], [-21.444, 14.66, 20.227], [-10.178, 9.308, 20.227], [-10.741, 6.914, 22.684], [-9.615, 11.702, 22.684], [-11.868, 9.731, 22.684], [-14.121, 7.759, 22.684], [-12.994, 12.548, 22.684], [-15.248, 10.576, 22.684], [-17.501, 8.604, 22.684], [-16.374, 13.392, 22.684], [-18.627, 11.421, 22.684], [-20.88, 9.449, 22.684], [-19.754, 14.237, 22.684], [-22.007, 12.266, 22.684]]}, "notes_on_the_results": {"warnings": ["The first layer's atoms have moved sideways against one another by 0.6 Å in rms, so that layer has turned or rearranged under the rest of the film, and the results are for that structure. In PET-MAD this placing takes 0.43 J/m² to part, against a median of 0.69 for all 16."]}, "run_times": ["search of a film's placings with PET-MAD (120 atoms): 149 s on 16 vCPUs (AMD EPYC).", "r²SCAN+rVV10 relaxation of a slab, 5 runs (48 to 120 atoms): 19 to 412 s each on 16 vCPUs (AMD EPYC, Intel Xeon).", "r²SCAN+rVV10 levels of a slab (120 atoms): 82 s on 16 vCPUs (Intel Xeon)."]}